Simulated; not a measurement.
{"property": "adsorption energy", "adsorbate": "SiMe2Cl2", "adsorbate_name": "dichlorodimethylsilane", "adsorbate_formula": "C2H6Cl2Si", "surface": "bare anatase TiO₂(101)", "series": ["Adsorption of the methylchlorosilanes on bare anatase TiO₂(101), changing the number of Cl", "Adsorption of SiMe2Cl2 on bare oxides, changing the oxide"], "definition": "The energy of the slab with one adsorbate, less those of the relaxed clean slab and the free adsorbate, so that a negative one means binding. It has no zero-point, thermal or spin–orbit term.", "method": "Plane-wave PAW DFT, with a dipole correction and Gaussian smearing of 0.01 eV, extrapolated to none. r²SCAN+rVV10 relaxed the slabs at a cutoff of 570 eV with the Γ point. rev-vdW-DF2, RPBE-D3, HSE06-D3 and ωB97M-V are self-consistent single points on those structures, at 510 eV (570 for ωB97M-V). D3 is the dftd3 library's, with zero damping for RPBE and Becke–Johnson damping for HSE06. The free adsorbate is in a box, at Γ, relaxed from a conformer that the learned potential OrbMol chose. The DFT code's cutoffs are the middle of a smooth edge, and its single points have its search for lower electronic states. The slab's runs have no spin, and that with the adsorbate was tested for a magnetic state.", "slab": "The slab was cut from the bulk crystal, with 4 corrugated layers, of which the lowest is held. Its back is bare and relaxed. Its cell has 96 O and 48 Ti, and one adsorbate on one side, which is 0.86 per nm².", "search": "The learned potential PET-MAD with D3 and another learned potential proposed poses from 240 starts and 48 further moves. DFT took a few steps in 13 trials, and went on to relax 5. The search was for the whole molecule, and didn't look for its reactions, whose products may lie much lower. Starts were put in contact, so a barrier may lie between the gas and a structure here.", "known_errors": "Against 25 measured energies of small molecules on bare MgO, TiO₂ and ZnO, r²SCAN+rVV10 passed our check. It missed them by 0.12 eV on average (20% of their mean), always binding too strongly, and changes between like cases by 0.08 eV (23%). The other methods' errors in the energies were 9% in rev-vdW-DF2, 17% in RPBE-D3, 24% in HSE06-D3 and 19% in ωB97M-V. None of those adsorbates had Cl or Si, so this case counts as unchecked. In 76 adsorptions of molecules on silicon and, less often, its oxide and nitride, mostly weak ones, the mean differences from our values corrected to CCSD(T) were 8% (0.05 eV) for r²SCAN+rVV10, 10% for rev-vdW-DF2, 12% for ωB97M-V, 15% for RPBE-D3 and 17% for HSE06-D3. In 70 random cases, two searches that were at least as thorough as this one differed by over 0.05 eV in five (by up to 1.2 eV, or about 50%), and in a sixth only one of them found a minimum with the molecule whole. So a lower structure is missed in a few per cent or more. In 25 cases, 1.3 to 2 times the area moved the energy by 0.02 eV on average (1%), and 0.19 at most. In 27 cases on nine crystalline faces, a slab half as thick again moved it by 0.01 eV on average (1%) and 0.08 at most, but on rutile TiO₂(110) the thickness moved it by up to 0.3 eV (12%).", "adsorption_energy_eV": {"r²SCAN+rVV10": -0.85, "rev-vdW-DF2": -0.69, "RPBE-D3": -0.66, "HSE06-D3": -0.98, "ωB97M-V": -0.9}, "agreement": "The 5 functionals agree on the sign. They span 0.32 eV, or 38% of r²SCAN+rVV10's value.", "lower_product_from_another_start": {"about": "So in r²SCAN+rVV10 the whole adsorbate is at best metastable. The barrier to this wasn't calculated and may be high, and other products may lie lower.", "binding": "It is split into C2H6ClSi (bonded to the surface's O and Ti) and Cl (bonded to the surface's Ti). Within the adsorbate 1 Si–Cl bond opened.", "energy_from_the_same_zero_eV": {"r²SCAN+rVV10": -1.53, "rev-vdW-DF2": -1.22, "RPBE-D3": -1.14, "HSE06-D3": -1.69, "ωB97M-V": -1.57}}, "log10_of_the_desorption_rate_per_s": {"about": "Only an estimate, which takes the binding energy for the barrier. Its prefactor of 1e16 per second is assumed, and could be off by two or three powers of ten. Each 0.1 eV of error in the energy is about another, and r²SCAN+rVV10 mostly binds too strongly, so the true rate is probably higher, and may lie outside the range. A reaction may come first.", "150 °C": {"r²SCAN+rVV10": 6, "range_over_the_functionals": [4, 8]}, "300 °C": {"r²SCAN+rVV10": 9, "range_over_the_functionals": [7, 10]}}, "in_r²SCAN+rVV10": {"geometry": {"about": "A bond here is a distance within 0.4 Å of the sum of two covalent radii, or 0.3 Å with H.", "binding": "2 of its Cl are each bonded to 1 Ti of the surface.", "bonds_to_the_surface": {"adsorbate Cl (which had bonds to 1 Si) to surface Ti (which had bonds to 5 O)": {"ang": [2.92, 2.92], "bond_index_ICOBI": [0.13, 0.13]}}, "height_of_its_lowest_Cl_over_the_outermost_O_ang": 1.85, "its_most_changed_bonds_free_and_adsorbed_ang": {"Si–Cl": [[2.058, 2.083], [2.059, 2.083]], "Si–C": [[1.848, 1.836], [1.847, 1.846]]}, "largest_move_in_the_slab_but_for_H_ang": {"O": 0.09}, "shortest_distance_to_its_periodic_images_ang": 6.45}, "parts_of_the_energy_eV": {"straining_the_slab": 0.06, "straining_the_adsorbate": 0.03, "between_its_periodic_images_without_the_slab": 0.0, "joining_the_two_in_those_shapes": -0.94}, "rVV10's_term_within_the_whole_eV": -0.4, "bader_charges_e": {"net_on_the_adsorbate's_atoms": 0.06, "at_its_closest_bonds_before_and_after": {"adsorbate Cl (which had bonds to 1 Si)": [-0.79, -0.77], "surface Ti (which had bonds to 5 O)": [2.29, 2.3]}}, "dipole_of_the_free_adsorbate_debye": 2.35, "shift_of_the_vacuum_level_on_adsorption_eV": -1.02, "other_relaxed_structures": [{"binding": "1 of its Cl is bonded to 1 Ti of the surface.", "closest_bonds": ["adsorbate Cl (which had bonds to 1 Si) to surface Ti (which had bonds to 5 O), 2.82 Å"], "energy_from_the_same_zero_eV": -0.7}], "structure": {"about": "In Å, from the slab's nearest atom, with z along the outward normal.", "cell_ang": [[11.325, 0.0, 0.0], [0.0, 10.247, 0.0], [0.0, 0.0, 34.0]], "adsorbate": ["Si -1.89 -1.99 2.76", "C -1.89 -0.16 2.62", "H -2.78 0.25 3.10", "H -1.00 0.25 3.12", "H -1.88 0.16 1.58", "C -1.89 -2.66 4.48", "H -1.00 -2.33 5.02", "H -1.89 -3.75 4.46", "H -2.78 -2.32 5.01", "Cl -0.19 -2.76 1.84", "Cl -3.58 -2.77 1.83"], "nearest_atoms_of_the_slab": ["O 0.00 0.00 0.00", "O -3.77 0.00 0.00", "Ti -3.78 -1.63 -0.85", "Ti 0.01 -1.63 -0.85", "O -1.88 -2.10 -0.75", "O -1.88 1.54 -1.42", "O -5.67 -2.13 -0.66", "O 1.90 -2.13 -0.66", "O -3.78 -3.57 -1.45", "O 0.01 -3.57 -1.45", "O -1.88 -5.13 -0.04", "O -5.66 -5.14 -0.02", "O 1.89 -5.14 -0.02", "Ti 0.00 1.15 -1.43", "Ti -3.77 1.15 -1.43", "Ti -1.88 -3.95 -1.46"]}}, "orbital_levels_from_the_vacuum_eV": {"about": "A thin slab's edges differ from a thick crystal's, and may be those of either face. An empty level within 1.2 eV of the vacuum is left out.", "r²SCAN+rVV10": {"clean_slab_over_the_whole_zone": {"highest_filled": -7.73, "lowest_empty": -4.96}, "free_adsorbate": {"highest_filled": -7.6}, "clean_slab_on_the_mesh": {"highest_filled": -7.85, "lowest_empty": -4.96}, "with_the_adsorbate_on_the_mesh": {"highest_filled": -6.83, "lowest_empty": -3.95, "shares_of_those_on_the_adsorbate": [0.0, 0.0]}}, "HSE06": {"clean_slab_over_the_whole_zone": {"highest_filled": -8.46, "lowest_empty": -4.55}, "free_adsorbate": {"highest_filled": -8.25}, "clean_slab_on_the_mesh": {"highest_filled": -8.58, "lowest_empty": -4.55}, "with_the_adsorbate_on_the_mesh": {"highest_filled": -7.56, "lowest_empty": -3.54, "shares_of_those_on_the_adsorbate": [0.0, 0.0]}}}, "runs_below": "They are those on the slab with its adsorbate, and any that ran out of memory. The references' had like inputs, and are left out with their warnings. The first steps were stopped after six on purpose, which the DFT code can call a failure.", "run_times": ["relaxations with a learned potential, and not DFT (155 atoms): 25 s on one shared H100.", "search for poses with the learned potential PET-MAD-S 1.6.0 and D3 (155 atoms): 2,068 s on 16 vCPUs (AMD EPYC).", "r²SCAN+rVV10 first steps from several poses in the DFT code, 4 runs (155 atoms): 297 to 801 s each on 8 vCPUs (AMD EPYC, Intel Xeon).", "r²SCAN+rVV10 relaxation, 3 runs (155 atoms): 113 to 461 s each on 8 vCPUs (AMD EPYC, Intel Xeon).", "run in the DFT code that needed more memory, 5 runs: 198 to 1,145 s each on 8 vCPUs (AMD EPYC, Intel Xeon).", "r²SCAN+rVV10 single point, 3 runs (155 atoms): 304 to 426 s each on 16 vCPUs (Intel Xeon).", "rev-vdW-DF2 and RPBE single points, 2 runs (155 atoms): 59 to 98 s each on 8 vCPUs (AMD EPYC).", "HSE06 single point, 2 runs (155 atoms): 656 to 961 s each on 8 vCPUs (AMD EPYC, Intel Xeon).", "ωB97M-V single point, 2 runs (155 atoms): 1,143 to 2,246 s each on 16 vCPUs (AMD EPYC, Intel Xeon)."]}